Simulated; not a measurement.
{"formula": "Ba2NiZn4", "space_group": "I4/mmm", "property": "optical response and colour of a metal", "method": {"name": "r²SCAN", "program": "dft", "known_error": "In our tests on 21 metals, its reflectance near 633 nm missed the measured one by 4 percentage points in the median, but by 19 to 28 in copper, TiN and AuAl₂, and in an earlier test by 38 in VN."}, "notes": ["The spectrum is that of independent particles, without local fields or spin–orbit coupling. The free electrons' damping isn't calculated, but taken as 0.1 eV. The transitions between bands are smeared by 0.1 eV, and their lifetimes, which would smooth peaks and dips, are left out.", "A reflectance is a flat surface's at normal incidence, and the colour is that of its mirror reflection in daylight. They and ε are means over polarisations. The film is free-standing and has that mean ε, and the sunlight is AM1.5G. The sphere is far smaller than the wavelength, and a value for a range is a mean over photon energy. The dip is the lowest clear local minimum from 390 to 750 nm, and its place is only rough.", "The lowest plasmon is taken as the first energy at which ε₁ rises through zero with an ε₂ under 2, or under 5 if that zero is sharp. The strongest peak of energy loss can lie far higher. Over 8 eV ε₁ often grazes zero, so the plasmon can be many eV wide, and another zero could have counted. Its energy hasn't been tested against measurement."], "values": {"unscreened_plasma_energy_of_free_electrons_eV": 2.54, "least_unscreened_plasma_energy_over_polarisations_eV": 2.34, "polarisation_of_plasmon_and_onset": "along c", "lowest_plasmon_eV": 9.4, "interband_onset_eV": null, "reflectance_percent": {"450 nm": 48, "550 nm": 40, "633 nm": 42, "650 nm": 42}, "permittivity_at_633_nm": {"ε1": 3.5, "ε2": 11}, "dip_in_reflectance": {"wavelength_nm": 560, "reflectance_percent": 40}, "interband_ε2": {"0.5 eV": 24, "0.75 eV": 16, "1 eV": 16, "1.25 eV": 19, "1.5 eV": 13, "2 eV": 11, "3 eV": 11, "5 eV": 3.8}, "colour_CIELAB": {"L*": 70, "a*": 3, "b*": -7, "C*": 8}, "sunlight_absorbed_by_an_opaque_piece_percent": 53, "daylight_through_a_10_nm_film_percent": 34, "width_of_hyperbolic_range_eV": 0.0, "absorption_of_a_small_sphere_in_water_um2_per_um3": {"400 to 700 nm": 18, "700 to 1350 nm": 7.8}, "mean_interband_ε2_from_800_to_2500_nm": 17}, "structure": {"cell": {"a": 4.707, "c": 17.059}, "sites": [["Ba", "4e", 0, 0, 0.3482], ["Ni", "2a", 0, 0, 0], ["Zn", "4c", 0, 0.5, 0], ["Zn", "4e", 0, 0, 0.1328]], "relaxed_in": "r²SCAN", "starting_structure": "a calculated one from the Alexandria database"}, "ground_state": {"method": "r²SCAN", "program": "dft", "energy_above_hull_meV_per_atom": 86, "magnetic_order": "none"}, "notes_on_the_results": {"notes": ["The free electrons' plasma energy is 2.54 eV (2.3 across c and 2.9 along c). The plasmon is given for light polarised along c, where the crystal conducts best. That polarisation's ε₁ first rises through zero at 0.95 eV, but with an ε₂ of 13 that is too damped to count as a plasmon. The lowest zero that is sharp, or has little loss, is the plasmon at 9.40 eV.", "Up to 8 eV, the mean ε₂ of the transitions between bands has a local peak of 14 at 2.4 eV. For light polarised along c, the ε₂ of the transitions between bands is already over 1 at 0.3 eV, the lowest energy that is looked at, so no onset is given. A clear window, in which it stays under 1 just above the plasmon, is looked for only where the plasmon lies under 5 eV.", "At 633 nm, by axis, ε is 6.3 + 12i across c and −2.3 + 9.0i along c. Depending on the polarisation, it reflects 40% across c and 47% along c, a contrast of 7 points.", "Between 0.5 and 5 eV, a small sphere of it in water absorbs with its most prominent peak at 2.12 eV, where its cross-section for each volume is 17 μm² per μm³ and ε is −1.3 + 6.4i for the polarisation that absorbs most. By 5 eV that cross-section has risen further, to 142. The sphere's plasmon needs ε₁ near −3.5 and a small ε₂.", "From 1.25 eV to 2.19 eV, ε₁ is negative for one polarisation and positive for another, and that is the widest of several such stretches. But to count as hyperbolic it has to be larger in size than ε₂ in both, and no such range is 0.05 eV wide. Within that stretch it comes nearest at 1.80 eV, where ε is 5.7 + 12i across c and −3.1 + 11i along c."]}, "run_times": {"this_property": ["r²SCAN single point with independent-particle optics (7 atoms, 400 k-points, 200-point k-mesh for the optics, 112 bands, k·p interpolation between the k-points): 50 s on 4 vCPUs (AMD EPYC)."]}}